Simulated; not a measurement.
{"formula": "LaCuZn2Ga", "space_group": "Imm2", "property": "orbital make-up of the electronic states", "method": {"name": "r²SCAN, with Löwdin's projections of the states", "program": "our DFT code", "known_error": "In our tests on 61 crystals, our DFT code and VASP agreed within 0.05 eV on a centre and 1 point on a share nine times in ten, but another choice of orbitals often changes a share by 10 to 60% of itself, and typically moves a centre by 0.1 eV, or by 0.3 for an early metal's d and 0.7 for a metal's p."}, "notes": ["Our DFT code projects the states on free atoms' orbitals, made orthogonal by Löwdin's method, and our own script averages over energy, so counts and shares are approximate.", "A shell's centre is the mean energy of the middle 80% of its filled states, over all its element's atoms, and its marks are the means around their 10% and 90% points. Its count includes its share of the bonds, so a formally empty shell has one too.", "In our tests against measurement (in arXiv:1505.05245 and arXiv:2007.11150), r²SCAN put the d states of Zn and Cd 1.6 to 3.2 eV too high.", "Energies are from the Fermi level, and states are counted down to −12 eV, or −17 for La 5d, Zn 3d, Ga 4s and Ga 4p. A shell may have gaps between its marks, so its centre is a mean and needn't be a level. Weight in a distant band can pull a mark far out, and the centre too.", "Densities of states are of both spins, and are converged to about 5%, except beside narrow peaks and in dips. Those at the Fermi level are averaged over about 0.1 eV, so beside a steep edge they take in its tail.", "The rest of the states lies in shells that aren't named, such as most elements' outer s, or in no orbital, as between the atoms. Most metals' empty p shells aren't projected on, so their neighbours' counts and shares take in part of that weight.", "The d shell of La is wide enough to take in part of the neighbours' states, so its weight in the filled states and at the Fermi level can be too high.", "The f shell of La is empty in the free atom, so its count is mixed in from other states, and its weight in the filled states and at the Fermi level depends much on the projection."], "values": {"filled_shells": {"La 5d": {"electrons_per_atom": 2.5, "centre_eV": -2.05, "lower_mark_eV": -6.2, "upper_mark_eV": -0.2}, "La 4f": {"electrons_per_atom": 0.2, "centre_eV": -1.53, "lower_mark_eV": -4.7, "upper_mark_eV": -0.2}, "Cu 3d": {"electrons_per_atom": 9.7, "centre_eV": -3.12, "lower_mark_eV": -3.7, "upper_mark_eV": -2.5}, "Zn 3d": {"electrons_per_atom": 9.9, "centre_eV": -7.28, "lower_mark_eV": -7.6, "upper_mark_eV": -6.9}, "Ga 4s": {"electrons_per_atom": 1.4, "centre_eV": -6.24, "lower_mark_eV": -8.5, "upper_mark_eV": -2.1}, "Ga 4p": {"electrons_per_atom": 2.9, "centre_eV": -2.43, "lower_mark_eV": -6.3, "upper_mark_eV": -0.4}}, "states_at_the_fermi_level_per_eV_per_atom": 0.61, "mean_states_per_eV_per_atom_in_ranges_from_the_fermi_level": {"−1.5 to 0 eV": 0.55, "−0.3 to 0 eV": 0.69, "0 to 0.3 eV": 0.56, "0 to 1.5 eV": 0.37}, "shares_at_the_fermi_level_percent": {"La 5d": 44, "Ga 4p": 20, "Cu 3d": 4, "La 4f": 3, "Ga 4s": 1, "Zn 3d": 1, "the rest": 26}, "states_at_the_fermi_level_per_eV_per_atom_of_its_element": {"La 5d": 1.35, "La 4f": 0.1, "Cu 3d": 0.14, "Zn 3d": 0.016, "Ga 4s": 0.033, "Ga 4p": 0.62}}, "structure": {"cell": {"a": 4.269, "b": 4.268, "c": 10.356}, "sites": [["La", "2a", 0, 0, 0], ["Cu", "2a", 0, 0, 0.377], ["Zn", "2a", 0, 0, 0.6141], ["Zn", "2b", 0, 0.5, 0.7526], ["Ga", "2b", 0, 0.5, 0.2546]], "relaxed_in": "r²SCAN", "starting_structure": "a calculated one from the Alexandria database"}, "ground_state": {"method": "r²SCAN", "program": "our DFT code", "energy_above_hull_meV_per_atom": 55, "magnetic_order": "none"}, "notes_on_the_results": {"notes": ["Within 1.5 eV of the Fermi level the density of states, per eV and atom and averaged over about 0.1 eV, is highest (0.71) at −0.20 eV. It stays above half of that from −1.68 to +0.58 eV, which reaches beyond those 1.5 eV. Within 1.5 eV of the Fermi level it is lowest (0.25) at +1.25 eV."]}, "run_times": {"this_property": ["Our DFT code, r²SCAN single point with density of states (5 atoms, 9×9×9 k-mesh, 17×17×17 k-mesh for the density of states): 30 s on 16 vCPUs (AMD EPYC)."]}}